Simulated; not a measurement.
{"formula": "La6Zn5Al", "space_group": "Cmmm", "property": "orbital make-up of the electronic states", "method": {"name": "r²SCAN, with Löwdin's projections of the states", "program": "our DFT code", "known_error": "In our tests on 61 crystals, our DFT code and VASP agreed within 0.05 eV on a centre and 1 point on a share nine times in ten, but another choice of orbitals often changes a share by 10 to 60% of itself, and typically moves a centre by 0.1 eV, or by 0.3 for an early metal's d and 0.7 for a metal's p."}, "notes": ["Our DFT code projects the states on free atoms' orbitals, made orthogonal by Löwdin's method, and our own script averages over energy, so counts and shares are approximate.", "A shell's centre is the mean energy of the middle 80% of its filled states, over all its element's atoms, and its marks are the means around their 10% and 90% points. Its count includes its share of the bonds, so a formally empty shell has one too.", "In our tests against measurement (in arXiv:1505.05245 and arXiv:2007.11150), r²SCAN put the d states of Zn and Cd 1.6 to 3.2 eV too high.", "Energies are from the Fermi level, and states are counted down to −12 eV, or −17 for La 5d, Zn 3d and Al 3p. A shell may have gaps between its marks, so its centre is a mean and needn't be a level. Weight in a distant band can pull a mark far out, and the centre too.", "Densities of states are of both spins, and are converged to about 5%, except beside narrow peaks and in dips. Those at the Fermi level are averaged over about 0.1 eV, so beside a steep edge they take in its tail.", "The rest of the states lies in shells that aren't named, such as most elements' outer s, or in no orbital, as between the atoms. Most metals' empty p shells aren't projected on, so their neighbours' counts and shares take in part of that weight.", "The d shell of La is wide enough to take in part of the neighbours' states, so its weight in the filled states and at the Fermi level can be too high.", "The f shell of La is empty in the free atom, so its count is mixed in from other states, and its weight in the filled states and at the Fermi level depends much on the projection."], "values": {"filled_shells": {"La 5d": {"electrons_per_atom": 2.6, "centre_eV": -1.61, "lower_mark_eV": -4.3, "upper_mark_eV": -0.2}, "La 4f": {"electrons_per_atom": 0.2, "centre_eV": -0.95, "lower_mark_eV": -3.7, "upper_mark_eV": -0.1}, "Zn 3d": {"electrons_per_atom": 9.9, "centre_eV": -7.19, "lower_mark_eV": -7.3, "upper_mark_eV": -7.1}, "Al 3p": {"electrons_per_atom": 2.1, "centre_eV": -1.38, "lower_mark_eV": -3.2, "upper_mark_eV": -0.4}}, "states_at_the_fermi_level_per_eV_per_atom": 1.0, "mean_states_per_eV_per_atom_in_ranges_from_the_fermi_level": {"−1.5 to 0 eV": 0.83, "−0.3 to 0 eV": 0.9, "0 to 0.3 eV": 1.11, "0 to 1.5 eV": 1.04}, "shares_at_the_fermi_level_percent": {"La 5d": 70, "La 4f": 7, "Al 3p": 6, "Zn 3d": 1, "the rest": 16}, "states_at_the_fermi_level_per_eV_per_atom_of_its_element": {"La 5d": 1.41, "La 4f": 0.15, "Zn 3d": 0.018, "Al 3p": 0.67}}, "structure": {"cell": {"a": 5.316, "b": 15.953, "c": 7.553}, "sites": [["La", "4k", 0, 0, 0.249], ["La", "8n", 0, 0.3324, 0.252], ["Zn", "2b", 0.5, 0, 0], ["Zn", "4i", 0, 0.1661, 0], ["Zn", "4j", 0, 0.164, 0.5], ["Al", "2c", 0.5, 0, 0.5]], "relaxed_in": "r²SCAN", "starting_structure": "a calculated one from the Alexandria database"}, "ground_state": {"method": "r²SCAN", "program": "our DFT code", "energy_above_hull_meV_per_atom": 16, "magnetic_order": "none"}, "notes_on_the_results": {"notes": ["Within 1.5 eV of the Fermi level the density of states, per eV and atom and averaged over about 0.1 eV, is highest (2.07) at +1.15 eV. Within 1.5 eV of the Fermi level it is lowest (0.19) at +0.55 eV."]}, "run_times": {"this_property": ["Our DFT code, r²SCAN single point with density of states (12 atoms, 245 k-points, 1,521-point k-mesh for the density of states): 53 s on 16 vCPUs (AMD EPYC)."]}}